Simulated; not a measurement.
{"formula": "CoRh2Pt8", "space_group": "C2/m", "property": "orbital make-up of the electronic states", "method": {"name": "r²SCAN, with Löwdin's projections of the states", "program": "our DFT code", "known_error": "In our tests on 61 crystals, our DFT code and VASP agreed within 0.05 eV on a centre and 1 point on a share nine times in ten, but another choice of orbitals often changes a share by 10 to 60% of itself, and typically moves a centre by 0.1 eV, or by 0.3 for an early metal's d and 0.7 for a metal's p."}, "notes": ["Our DFT code projects the states on free atoms' orbitals, made orthogonal by Löwdin's method, and our own script averages over energy, so counts and shares are approximate.", "A shell's centre is the mean energy of the middle 80% of its filled states, over all its element's atoms, and its marks are the means around their 10% and 90% points. Its count includes its share of the bonds, so a formally empty shell has one too.", "Energies are from the Fermi level, and states are counted down to −12 eV. A shell may have gaps between its marks, so its centre is a mean and needn't be a level. Weight in a distant band can pull a mark far out, and the centre too.", "Densities of states are of both spins, and are converged to about 5%, except beside narrow peaks and in dips. Those at the Fermi level are averaged over about 0.1 eV, so beside a steep edge they take in its tail.", "The rest of the states lies in shells that aren't named, such as most elements' outer s, or in no orbital, as between the atoms. Most metals' empty p shells aren't projected on, so their neighbours' counts and shares take in part of that weight.", "These states are calculated without spin–orbit coupling, which would split Pt 5d.", "The remaining notes are on the crystal's structure and ground state.", "r²SCAN puts the magnetic metals Cr, Fe and Co too low in energy beside many of their compounds, so one that has been made can seem unstable, most of all where that element is among its competing phases.", "The magnetic orders were compared without spin–orbit coupling, which is strong on Rh, and can change which is lowest.", "r²SCAN can give a metal moments that are too large, or that the real one lacks, and can choose the wrong order."], "values": {"filled_shells": {"Co 3d": {"electrons_per_atom": 7.5, "centre_eV": -2.8, "lower_mark_eV": -5.2, "upper_mark_eV": -0.7}, "Rh 4d": {"electrons_per_atom": 8.2, "centre_eV": -2.74, "lower_mark_eV": -5.7, "upper_mark_eV": -0.5}, "Pt 5d": {"electrons_per_atom": 8.9, "centre_eV": -3.58, "lower_mark_eV": -6.2, "upper_mark_eV": -0.8}}, "states_at_the_fermi_level_per_eV_per_atom": 1.17, "mean_states_per_eV_per_atom_in_ranges_from_the_fermi_level": {"−1.5 to 0 eV": 1.26, "−0.3 to 0 eV": 1.27, "0 to 0.3 eV": 1.06, "0 to 1.5 eV": 0.72}, "shares_at_the_fermi_level_percent": {"Pt 5d": 63, "Rh 4d": 25, "Co 3d": 7, "the rest": 5}, "states_at_the_fermi_level_per_eV_per_atom_of_its_element": {"Co 3d": 0.85, "Rh 4d": 1.62, "Pt 5d": 1.01}}, "structure": {"cell": {"a": 14.047, "b": 3.887, "c": 6.168, "beta": 105.35}, "sites": [["Co", "2a", 0, 0, 0], ["Rh", "4i", 0.2755, 0, 0.3688], ["Pt", "4i", 0.0918, 0, 0.4453], ["Pt", "4i", 0.181, 0, 0.9134], ["Pt", "4i", 0.3653, 0, 0.8189], ["Pt", "4i", 0.4542, 0, 0.2691]], "relaxed_in": "r²SCAN", "starting_structure": "a calculated one from the Alexandria database"}, "ground_state": {"method": "r²SCAN", "program": "our DFT code", "energy_above_hull_meV_per_atom": 7, "magnetic_order": "ferromagnetic"}, "notes_on_the_results": {"notes": ["Within 1.5 eV of the Fermi level the density of states, per eV and atom and averaged over about 0.1 eV, is highest (1.31) at the lower end of that range. Within 1.5 eV of the Fermi level it is lowest (0.29) at the upper end of that range."]}, "run_times": {"this_property": ["Our DFT code, r²SCAN single point with density of states (11 atoms, 600 k-points, 3,564-point k-mesh for the density of states, spin-polarised): 3.8 min on 16 vCPUs (AMD EPYC)."]}}